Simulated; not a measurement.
{"formula": "Y4RuIn3", "space_group": "P4/mmm", "property": "Bader charges", "method": {"name": "r²SCAN, with Bader's analysis of the density", "program": "our DFT code", "known_error": "In our tests on over 100 crystals, our DFT code's and VASP's mean charges of an element differed by 0.01 e in the median, and by about 0.3 e at most, in perchlorates, where our DFT code's match a calculation with all the electrons."}, "notes": ["Sites are numbered by element in the order of the structure's list, and are given only where an element's atoms differ by 0.05 e or more.", "A Bader charge is not an oxidation state: in a salt it's usually smaller, and in an alloy it also counts how the atoms share the space.", "Our own script averages the atoms' charges, and gives any maximum of the density on a bond between two like atoms of a non-metal or metalloid to those atoms.", "Electrons between the atoms, as in an electride, count as an atom's unless the density has a maximum there."], "caution": "The crystal's structure or ground state is in some doubt; see the notes after the results.", "structure": {"cell": {"a": 3.54, "c": 15.78}, "sites": [["Y", "2g", 0, 0, 0.1019], ["Y", "2g", 0, 0, 0.3668], ["Ru", "1c", 0.5, 0.5, 0], ["In", "1d", 0.5, 0.5, 0.5], ["In", "2h", 0.5, 0.5, 0.2361]], "relaxed_in": "r²SCAN", "starting_structure": "a calculated one from the Alexandria database"}, "values": {"mean_charges_e": {"Y": 1.45, "Ru": -1.92, "In": -1.29}, "charges_of_unlike_sites_e": {"Y1": 1.51, "Y2": 1.38, "In1": -1.38, "In2": -1.25}, "mean_basin_volumes_Å3": {"Y": 17.3, "Ru": 28.6, "In": 33.3}}, "ground_state": {"method": "r²SCAN", "program": "our DFT code", "energy_above_hull_meV_per_atom": 15, "magnetic_order": "ferromagnetic", "kind_of_order_is_decided_in_this_method": false}, "notes_on_the_results": {"notes": ["The remaining notes are on the crystal's structure and ground state.", "The magnetic order is undecided, since the lowest states are too close to rank with confidence. DFT often gives a metal weak moments that the real one lacks, so this one's may not be real."]}, "run_times": {"this_property": ["Our DFT code, r²SCAN single point with Bader charges (8 atoms, 484 k-points, spin-polarised): 67 s on 4 vCPUs (AMD EPYC)."]}}